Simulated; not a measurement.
{"formula": "LiMg3(PO4)(P2O7)", "space_group": "Pnma", "property": "Bader charges", "method": {"name": "r²SCAN, with Bader's analysis of the density", "program": "our DFT code", "known_error": "In our tests on over 100 crystals, our DFT code's and VASP's mean charges of an element differed by 0.01 e in the median, and by about 0.3 e at most, in perchlorates, where our DFT code's match a calculation with all the electrons."}, "notes": ["A Bader charge is not an oxidation state: in a salt it's usually smaller, and in an alloy it also counts how the atoms share the space.", "Our own script averages the atoms' charges, and gives any maximum of the density on a bond between two like atoms of a non-metal or metalloid to those atoms.", "The remaining notes are on the crystal's structure and ground state.", "The gap in r²SCAN is typically 20 to 30% too narrow, by our tests."], "structure": {"cell": {"a": 9.057, "b": 10.596, "c": 8.279}, "sites": [["Li", "4c", 0.1882, 0.25, 0.0233], ["Mg", "4a", 0, 0, 0], ["Mg", "8d", 0.0445, 0.0904, 0.3591], ["P", "4c", 0.3507, 0.25, 0.289], ["P", "8d", 0.2124, 0.1087, 0.7136], ["O", "4c", 0.1819, 0.25, 0.3083], ["O", "4c", 0.2607, 0.25, 0.6618], ["O", "4c", 0.391, 0.25, 0.1064], ["O", "8d", 0.076, 0.6319, 0.8563], ["O", "8d", 0.0997, 0.063, 0.5889], ["O", "8d", 0.1508, 0.1156, 0.8827], ["O", "8d", 0.1482, 0.5291, 0.2007]], "relaxed_in": "r²SCAN", "starting_structure": "a measured one from the Crystallography Open Database"}, "values": {"mean_charges_e": {"Li": 0.91, "Mg": 1.78, "P": 3.89, "O": -1.63}, "mean_basin_volumes_Å3": {"Li": 3.2, "Mg": 4.7, "P": 2.7, "O": 15.7}}, "ground_state": {"method": "r²SCAN", "program": "our DFT code", "energy_above_hull_meV_per_atom": 0, "magnetic_order": "none"}, "run_times": {"this_property": ["Our DFT code, r²SCAN single point with Bader charges (72 atoms, 54 k-points): 53 s on 16 vCPUs (AMD EPYC)."]}}